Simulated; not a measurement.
{"step": "MoBr3* → MoBr2* + Br*", "face": "β-Mo₂N(001)", "about": "Part of a network of reactions for the thermal atomic layer deposition of Mo2N on itself. The slab was cut from the crystal at rev-vdW-DF2's lattice (a = 4.244, c = 7.987 Å), and is 10.3 Å thick, with its lowest 67% of atoms held and Mo and N outermost. In rev-vdW-DF2 it had the lowest surface energy of 12 endings with the film's own formula, of 8 low-index faces that aren't polar, each in its smallest cell. In rev-vdW-DF2's tests of this slab with Cl, CO and an adatom, a finer k-mesh than the energies' moved an energy of adsorption by up to 0.03 eV (1.3%), a wider cell (where the site was the same) by 0.01 eV (0.4%), and more held layers by 0.01 eV (0.6%), where the percentages are of those energies' mean size. In rev-vdW-DF2 3.5% of the bulk crystal's phonon modes are imaginary, down to 125i cm⁻¹, so it may distort, though this slab didn't. By that functional's static energies this ending would take up more N wherever the film is stable, so a lone fragment here binds to a face that would probably be partly covered. Vibrations are taken on a rigid slab, so by the reduced mass the stretch of a bond to one of its N, other than H's, can be a quarter or more too low. The film is taken to be this form of the crystal, though it may grow in another, or be amorphous.", "method": "Plane-wave PAW DFT in our DFT code. rev-vdW-DF2 made the structures and vibrations, from starts that learned potentials proposed, and r²SCAN+rVV10, optB88-vdW and RPBE are single points on those structures. optB88-vdW is close kin to rev-vdW-DF2, so their agreement shows little, and RPBE has no dispersion, so it binds large fragments too weakly. A star marks what is adsorbed. Each fragment is alone in its cell on a clean face, where a film that grows is crowded and rough. Energies are electronic, with no zero-point energy unless they say so. The slab is Mo72N36, with its lowest 72 atoms held, in a cell of 1.08 nm² by 25 Å, with a dipole correction. Its k-mesh is 2×2 shifted for structures and 3×3 shifted for energies, which are extrapolated from a Gaussian smearing of 0.2 eV. Each energy had a search for lower electronic states. rev-vdW-DF2's also tested for a magnet, and the other methods have spin only where it found one. Wavenumbers are with the slab held still, so by the reduced mass the stretch of a bond to one of its atoms is too low, by up to about half where that atom is much the lighter. Reactants and products are each at their lowest found, and apart, from runs that aren't among those timed here. Atoms count as bonded within 1.22 times the sum of their covalent radii plus 0.1 Å, and hollows of different stacking aren't told apart.", "search": "The learned potential PET-MAD began 18 scans and 40 guesses with the bonds half made, and refined the lowest, which it also tried at 24 other places. Another learned potential climbed from 32 copies of the lowest tops. DFT tried 2 of the lowest paths, and a lower one may exist. Moves between sites and conformers are taken to be faster than the step. One calculator jumped between all these structures, which is the likely cause of any warning on its trajectory's energy.", "known_errors": ["Against 15 barriers of small molecules on Ru, Rh, Ir and NiAl, derived from measurements (three are those of functionals that match molecular beams, one of them RPBE), the mean absolute error was 0.41 eV (46% of the mean size) in rev-vdW-DF2, 0.50 (55%) in r²SCAN+rVV10, 0.35 (39%) in optB88-vdW and 0.16 (18%) in RPBE. On average rev-vdW-DF2 put the 7 from the gas 0.56 eV (77%) too low, the 5 splittings on the surface 0.29 eV (31%) too low and the 3 recombinations 0.28 eV (22%) too high. In rev-vdW-DF2, 29 differences between them of over 0.2 eV (0.87 on average) were 58% off, and 86% had the right sign. So rev-vdW-DF2 missed our pass mark (0.2 eV and 25%, with differences under 50% off and 85% right in sign). RPBE met it. Trends between faces are barely tested. No measured case had a halogen, a precursor or a large ligand, or was on Mo or a silicide.", "In all 26 whole reactions that were checked against tabulated enthalpies (of metal halides, carbonyls and RuO₄), all four methods put the way from the gaseous precursor to the film too far uphill, by a mean 1.6 to 1.9 eV a molecule (47% to 57% of the mean size). Their spread doesn't show this error, and how it's shared among the steps is unknown.", "A random 162 steps were searched again on PET-MAD alone, about three times as hard and from another seed. In rev-vdW-DF2 its top was over 0.1 eV lower (about 14% of a typical barrier) in 24, and that much higher in 11. Only 10 of the lower ones were converged saddles that lead to the products, and those were at most 0.5 eV lower.", "As a test of the program alone, VASP made r²SCAN+rVV10 single points on the same structures for 1099 steps of smaller fragments without spin. Its barriers differed from our DFT code's by a mean 0.004 eV (0.6% of their mean size), and by at most 0.03."], "outcome": "On the lowest proposed path DFT found no saddle, and its start relaxed straight to the products. The top is no stationary point: DFT relaxed it with its reacting coordinates held where PET-MAD's path was highest, and with springs on any other bond within the adsorbate that was about to part.", "rates": {"about": "By transition-state theory, at kT/h over the highest in free energy of the top and the two sides, with no tunnelling, diffusion or count of equivalent paths. Where two fragments meet, a constant is per site, and is to be multiplied by both coverages. The adsorbate's atoms vibrate harmonically on a rigid slab, with imaginary modes and those under 50 cm⁻¹ raised to that, which understates the entropy of what is loosely bound.", "°C": [200, 300, 400], "backward": {"rev-vdW-DF2_zero_point_change_to_the_top_eV": 0.0, "rev-vdW-DF2_prefactor_over_the_top_at_300_°C_per_s": "1.2e+12", "log10_rate_constant_per_s": {"rev-vdW-DF2": [5.3, 6.5, 7.3], "r²SCAN+rVV10": [5.7, 6.8, 7.6], "optB88-vdW": [5.0, 6.3, 7.1], "RPBE": [5.3, 6.5, 7.4], "range": [0.7, 0.5, 0.5], "range_without_RPBE": [0.7, 0.5, 0.5]}}}, "in_rev-vdW-DF2": {"apart": {"MoBr2*": "Mo to 4 Mo; Br to 1 Mo (×2)", "Br*": "Br to 4 Mo"}, "along_the_path": {"top": {"eV_against_the_top_on_the_structures_mesh": 0.0, "parting_Mo1–Br4_Å": 3.01, "bonded": "Mo to 4 Mo; Br to 1 Mo (×3)"}, "after": {"eV_against_the_top_on_the_structures_mesh": -0.44, "parting_Mo1–Br4_Å": 4.71, "bonded": "Mo to 4 Mo; Br to 1 Mo (×2); Br to 3 Mo"}}, "at_the_top": {"bonds_to_the_slab_Å": {"Mo1–Mo(s)": [2.46, 2.72, 2.85, 2.85], "Br2–Mo(s)": [2.65], "Br3–Mo(s)": [2.65], "Br4–Mo(s)": [2.6]}, "own_bonds_Å": {"Mo1–Br2": 2.53, "Mo1–Br3": 2.53, "Mo1–Br4": 3.01}, "bader_charge_e": -0.92, "bader_charges_e": {"Mo1": 0.57, "Br2": -0.48, "Br3": -0.47, "Br4": -0.54}, "work_function_eV": {"clean": 4.15, "with_it": 4.5}, "d_band_centre_of_the_bonded_atoms_when_clean_eV": -0.3, "largest_move_of_a_slab_atom_Å": 0.26, "wavenumbers_cm-1": "26 46 65 70 73 98 113 127 154 158 181 249", "structure_Å": "Mo1 0.00 0.00 1.54; Br2 1.73 1.68 2.31; Br3 -1.71 -1.69 2.32; Br4 -2.05 2.09 2.27; Mo(s) -1.60 -1.46 -0.32; Mo(s) 1.46 1.57 -0.32; Mo(s) -1.48 1.49 -0.19; Mo(s) 1.29 -1.31 -0.10"}}, "notes": ["MoBr3* has no energy, as it relaxed to MoBr2* + Br*."], "run_times": ["a search for a fragment's poses with the learned potential PET-MAD (112 atoms): 886 s on 16 vCPUs (Intel Xeon).", "a search for a step's saddles with the learned potential PET-MAD (112 atoms): 1,123 s on 16 vCPUs (AMD EPYC).", "rev-vdW-DF2 search for a saddle and its ends in our DFT code, with the learned potential PET-MAD choosing the steps, 2 runs (112 atoms): 514 to 1,200 s each on 16 vCPUs (AMD EPYC).", "rev-vdW-DF2 relaxation of a slab in our DFT code (108 atoms): 56 s on 16 vCPUs (AMD EPYC).", "rev-vdW-DF2 single point on a slab in our DFT code, with a search for lower electronic states, 3 runs (108 to 112 atoms): 35 to 972 s each on 16 vCPUs (AMD EPYC, Intel Xeon).", "r²SCAN+rVV10 single point on a slab in our DFT code, with a search for lower electronic states, 2 runs (108 to 112 atoms): 295 to 332 s each on 16 vCPUs (Intel Xeon).", "optB88-vdW single point on a slab in our DFT code, with a search for lower electronic states, 2 runs (108 to 112 atoms): 111 to 247 s each on 16 vCPUs (Intel Xeon).", "RPBE single point on a slab in our DFT code, with a search for lower electronic states, 2 runs (108 to 112 atoms): 58 to 180 s each on 16 vCPUs (AMD EPYC, Intel Xeon).", "searches for saddles and their ends with a learned potential, and not DFT (112 atoms): 21 s on one shared H100.", "rev-vdW-DF2 force constants of an adsorbate by finite differences in our DFT code (112 atoms): 394 s on 16 vCPUs (AMD EPYC)."]}